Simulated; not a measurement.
{"formula": "Sr4PtI4", "space_group": "C2/m", "property": "band gap", "method": {"name": "HSE06, without phonons or spin–orbit coupling", "program": "dft", "known_error": "In our tests HSE06 left no gap in two magnets that are measured to have one of about 1 eV or more."}, "notes": ["The calculation keeps the crystal's symmetry, so it could miss a gap that needs orbitals or charges to order, or atoms to pair.", "The remaining notes are on the crystal's structure and ground state.", "Without a U, r²SCAN+rVV10 can turn an insulating oxide or halide with moments into a metal.", "r²SCAN+rVV10 can give a metal moments that are too large, or that the real one lacks, and can choose the wrong order."], "values": {"band_gap_eV": 0.0, "sizes_of_the_largest_moments_within_atomic_spheres_μB": {"Sr": 0.1}}, "structure": {"cell": {"a": 15.77, "b": 4.474, "c": 11.457, "beta": 120.38}, "sites": [["Sr", "4i", 0.1826, 0, 0.2765], ["Sr", "4i", 0.4196, 0, 0.0872], ["Pt", "2a", 0, 0, 0], ["I", "4i", 0.1898, 0, 0.7973], ["I", "4i", 0.3934, 0, 0.5794]], "relaxed_in": "r²SCAN+rVV10", "starting_structure": "a guess, made by putting other elements into another crystal's structure, and relaxing or resizing it with learned potentials"}, "ground_state": {"method": "r²SCAN+rVV10", "program": "dft", "energy_above_hull_meV_per_atom": 8, "band_gap_eV": 0.0, "band_gap_with_spin_orbit_eV": 0.0, "magnetic_order": "antiferromagnetic"}, "notes_on_the_results": {"notes": ["The valence and conduction bands overlap, by at least 0.04 eV.", "The remaining notes are on the crystal's structure and ground state.", "Spin–orbit coupling takes the ground state's density of states at the Fermi level from 0.21 to 0.28 per eV per atom."]}, "run_times": {"this_property": ["HSE06 single point with band energies (18 atoms, 15 k-points, bands at 13 k-points, spin-polarised): 98 s on 32 vCPUs (Intel Xeon).", "PBEsol+U single point (18 atoms, 5 k-points, spin-polarised): 11 s on 4 vCPUs (Intel Xeon).", "HSE06 single point (18 atoms, 15 k-points, spin-polarised): 42 s on 32 vCPUs (Intel Xeon).", "Together these used 75 vCPU-minutes."]}}